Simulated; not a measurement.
{"formula": "CuInI4", "space_group": "I-4", "property": "effective masses", "method": {"name": "r²SCAN+rVV10 without spin–orbit coupling or phonons, as the bare bands' conductivity masses, averaged over each edge's carriers at 300 K", "program": "The DFT code and BoltzTraP2 26.3.1", "known_error": "In our tests against HSE06 with spin–orbit coupling, r²SCAN's mean masses were 8% off for the electrons of 12 semiconductors and 13% off for the holes of nine, which were mostly too light."}, "notes": ["A carrier's mass is the harmonic mean over directions.", "The distance to the next band is the least at one k-point, among the states within 0.1 eV of the edge.", "Spin–orbit coupling on its heavy atoms can change the masses markedly.", "The remaining notes are on the crystal's structure and ground state.", "r²SCAN+rVV10 puts Cu's and Ag's filled d levels too high, so such a compound's gap is typically 1 to 2 eV too narrow, and can close.", "With spin–orbit coupling a gap in r²SCAN+rVV10 is usually too narrow, so it needn't be nearer the real one than the gap without."], "structure": {"cell": {"a": 6.117, "c": 11.95}, "sites": [["Cu", "2a", 0, 0, 0], ["In", "2c", 0, 0.5, 0.25], ["I", "8g", 0.2624, 0.2398, 0.1187]], "relaxed_in": "r²SCAN+rVV10", "starting_structure": "a calculated one, made by putting other elements into a structure from the Materials Project or the Crystallography Open Database and relaxing it with the learned potential PET-OMat"}, "values": {"electron_mass_mₑ": 0.47, "electron_masses_by_direction_mₑ": {"in the ab plane": 0.39, "along c": 0.79}, "electron_density_of_states_mass_mₑ": 0.45, "effective_density_of_conduction_states_at_300_K_per_cm3": 7.6e+18, "conduction_bottom_at": "Γ", "distance_to_the_next_conduction_band_eV": 1.83, "hole_mass_mₑ": 1.9, "hole_masses_by_direction_mₑ": {"in the ab plane": 1.9, "along c": 1.8}, "hole_density_of_states_mass_mₑ": 3.0, "effective_density_of_valence_states_at_300_K_per_cm3": 1.3e+20, "valence_top_at": "Γ", "distance_to_the_next_valence_band_eV": 0.0}, "ground_state": {"method": "r²SCAN+rVV10", "program": "dft", "energy_above_hull_meV_per_atom": 0, "magnetic_order": "none"}, "run_times": {"this_property": ["r²SCAN+rVV10 single point with band energies, 2 runs (6 atoms, 4×4×4 k-mesh): 11 s (bands at 39 k-points) and 11 s (bands at 44 k-points) on 4 vCPUs (AMD EPYC).", "r²SCAN+rVV10 single point with band energies, 4 runs (6 atoms, 4×4×4 k-mesh): from 14 s (bands at 267 k-points) to 19 s (bands at 320 k-points) on 16 vCPUs (Intel Xeon), summing to 64 s.", "BoltzTraP2, band interpolation and Boltzmann transport (6 atoms, 4 bands, 573 irreducible k-points): 23 s on 4 vCPUs (AMD EPYC).", "Together these used 20 vCPU-minutes."]}}